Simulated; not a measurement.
{"formula": "Ca2ZnAs2", "space_group": "Cmc2_1", "property": "elastic stiffness", "method": {"name": "r²SCAN, from the stresses under strains of about 1% with the atoms relaxed, at 0 K", "program": "our DFT code", "known_error": "In our tests of r²SCAN on semiconductors and insulators without moments, the bulk modulus was typically 6% from the measured one (167 crystals), and the shear modulus 4%, mostly too high (57)."}, "notes": ["The constants are the independent ones, in Voigt's notation, with x along a and y in the plane of a and b.", "The first three moduli are a polycrystal's, as Hill's means of Reuss's and Voigt's bounds, and they give the sound speeds and the Debye temperature. The hydrostatic bulk modulus is a single crystal's, in the limit of zero pressure. The minimum conductivity is Cahill's estimate of what vibrations alone would carry in the same solid fully disordered, at high temperature, and isn't the crystal's.", "An elastically stable crystal can still have unstable vibrations.", "The remaining notes are on the crystal's structure and ground state.", "The gap in r²SCAN is typically 20 to 30% too narrow, by our tests."], "caution": "The crystal's structure or ground state is in some doubt; see the notes after the results.", "values": {"bulk_modulus_GPa": 52.1, "shear_modulus_GPa": 33.4, "young_modulus_GPa": 82.5, "poisson_ratio": 0.24, "elastically_stable": true, "elastic_constants_GPa": {"C11": 127, "C12": 35.3, "C13": 30.3, "C22": 91.3, "C23": 35.0, "C33": 65.4, "C44": 29.6, "C55": 41.4, "C66": 41.8}, "density_g_per_cm3": 4.14, "hydrostatic_bulk_modulus_GPa": 50.4, "bulk_modulus_bounds_GPa": [50.4, 53.8], "shear_modulus_bounds_GPa": [32.0, 34.7], "universal_anisotropy_index": 0.5, "bulk_over_shear_modulus": 1.56, "young_moduli_along_x_y_z_GPa": [108, 69.3, 49.5], "linear_compressibilities_along_x_y_z_per_TPa": [3.85, 5.39, 10.6], "longitudinal_sound_speed_km_per_s": 4.83, "transverse_sound_speed_km_per_s": 2.84, "mean_sound_speed_km_per_s": 3.15, "debye_temperature_K": 326, "minimum_lattice_thermal_conductivity_W_per_m_K": 0.71}, "structure": {"cell": {"a": 4.188, "b": 15.888, "c": 7.13}, "sites": [["Ca", "4a", 0, 0.0303, 0], ["Ca", "4a", 0, 0.2037, 0.3334], ["Zn", "4a", 0, 0.4063, 0.1542], ["As", "4a", 0, 0.1706, 0.7426], ["As", "4a", 0, 0.4361, 0.7914]], "relaxed_in": "r²SCAN", "starting_structure": "a calculated one, made by putting other elements into a structure from the Materials Project or the Crystallography Open Database and relaxing it with the learned potential PET-OMat"}, "ground_state": {"method": "r²SCAN", "program": "our DFT code", "energy_above_hull_meV_per_atom": 0, "magnetic_order": "none"}, "notes_on_the_results": {"notes": ["The remaining notes are on the crystal's structure and ground state.", "Only estimates put some other structures of this formula higher, so one may still be lower. They rest partly on a stored DFT result in ABINIT's r²SCAN, shifted by a fit to the scale of our DFT code's r²SCAN, and partly on a structure that a learned potential relaxed, and DFT didn't."]}, "run_times": {"this_property": ["Our DFT code, r²SCAN relaxation in a fixed cell for the elastic constants, 6 runs (10 atoms, 80 k-points, 4 steps): 15 to 20 s each on 16 vCPUs (AMD EPYC), summing to 1.8 min.", "Our DFT code, r²SCAN relaxation in a fixed cell for the elastic constants (10 atoms, 80 k-points, 2 steps): 19 s on 4 vCPUs (AMD EPYC).", "Together these used 30 vCPU-minutes."]}}